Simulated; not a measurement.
{"layers_of": "tmeda", "formula": "C6H16N2", "series": "Only the coverage changes.", "abbreviations": {"tmeda": "tetramethylethylenediamine, C6H16N2"}, "face": "CoSi(100)", "about": "Part of a network of reactions for the thermal atomic layer deposition of CoSi on itself. The slab was cut from the crystal at rev-vdW-DF2's lattice (a = 4.419 Å), and is 7.5 Å thick, with its lowest 50% of atoms held and Co and Si outermost. In rev-vdW-DF2 it had the lowest surface energy, by only 1 to 3%, of 29 endings of 6 low-index faces that aren't polar, each in its smallest cell, at chemical potentials midway between those of the film's equilibria with its two neighbouring solids. In rev-vdW-DF2's tests of this slab with Cl, CO and an adatom, a finer k-mesh than the energies' moved an energy of adsorption by up to 0.008 eV (0.5%), a wider cell (where the site was the same) by 0.005 eV (0.3%), and more held layers by 0.01 eV (0.7%), where the percentages are of those energies' mean size. The clean slab has no moment in rev-vdW-DF2, but r²SCAN+rVV10 has a magnetic state that is 20 meV an atom lower, which isn't used.", "method": "Plane-wave PAW DFT in our DFT code. rev-vdW-DF2 made the structures and vibrations, from starts that learned potentials proposed, and r²SCAN+rVV10, optB88-vdW and RPBE are single points on those structures. optB88-vdW is close kin to rev-vdW-DF2, so their agreement shows little. RPBE has no dispersion, so it binds large fragments too weakly, to the slab and to each other. A star marks what is adsorbed. Energies are electronic, with no zero-point energy unless they say so. PET-MAD ran with D3 dispersion. The slab is Co64Si64, with its lowest 64 atoms held, in a cell of 1.56 nm² by 27.5 Å, with a dipole correction. Its k-mesh is 2×2 shifted for structures and 2×2 shifted for energies, which are extrapolated from a Gaussian smearing of 0.2 eV. Each energy had a search for lower electronic states. rev-vdW-DF2's also tested for a magnet, and the other methods have spin only where it found one. Each layer is the lowest that was found with every copy whole and touching the slab, and with no atom of the slab over about 1.8 Å from its site. It has to repeat with the cell, so an order that doesn't fit is missed. Copies may not come within bonding distance, of about 1.25 single bonds, except by metal, Si or B atoms, or as bare P. Nothing here tests a layer against breaking up, or against a compound of the film. The cell holds only a few copies, and some counts can't pack evenly in it. So where the binding jumps, and by how much, depends on the cell as well as on the ligand. ", "known_errors": ["Against 9 binding energies of H, O and small molecules on Ru, Rh and Ir, derived from measurements, the mean absolute error was 0.33 eV (29% of the mean size) in rev-vdW-DF2, 0.49 (43%) in r²SCAN+rVV10, 0.33 (29%) in optB88-vdW and 0.29 (25%) in RPBE. In rev-vdW-DF2, all of them were too strong. RPBE's error is mostly that of NH₃ and two alkanes, which it binds too weakly or not at all. In rev-vdW-DF2, 7 differences between them of over 0.2 eV (0.61 on average) were 25% off, and 100% had the right sign. So rev-vdW-DF2 missed our pass mark (0.2 eV and 25%, with differences under 50% off and 85% right in sign). Trends between faces are barely tested. No measured case had a halogen, a precursor or a large ligand, or was on Mo or a compound.", "Against the 7 densest layers seen in vacuum on Ru and Rh, the mean absolute error was 0.10 of a layer (17% of the mean size) in rev-vdW-DF2, 0.14 (23%) in r²SCAN+rVV10, 0.10 (17%) in optB88-vdW and 0.08 (14%) in RPBE. Ours end where one more molecule binds by under 30 kT, partly at assumed temperatures, and Cl's and Br's were 56% and 31% too dense in rev-vdW-DF2, though slow sticking may limit the measured ones. Against 2 measured falls of binding with coverage on Ru, the mean absolute error was 0.18 eV (41% of the mean size) in rev-vdW-DF2, 0.15 (34%) in r²SCAN+rVV10, 0.18 (40%) in optB88-vdW and 0.07 (16%) in RPBE. So rev-vdW-DF2 met our pass mark (20% in the layers, and 0.2 eV and 50% in the falls). No measured case was of a large ligand, or on Mo or a compound.", "For 42 random fragments and faces, a search twice as long from another seed differed by 0.010 eV a copy on average over 216 counts (4% of their mean change with coverage), and 0.24 at worst, where no atom of the slab had moved by over 0.8 Å. Where one had, it was 0.037 eV a copy on average over 69 counts (11% of their mean change with coverage), and 0.23 at worst.", "In 54 random cases with no spin in the narrower cells, VASP's r²SCAN+rVV10 gave the changes in a copy's mean energy with coverage within 0.011 eV of this program's on average (2.4% of their mean size), and 0.05 eV at worst."], "search": "At each count the learned potential PET-MAD began 64 to 96 relaxations, of ordered and random arrangements and of changes to the lowest. Another learned potential also ranked the lowest, with short anneals. DFT relaxed up to 4 of each count, and a lower one may exist.", "reaction": "tmeda(g) → tmeda*", "how_to_read": "A further copy's energy is the mean for those added since the row before. Structures have z from the clean slab's highest atom, and leave out H. Distances between copies leave out H.", "clean_face_in_rev-vdW-DF2": {"sides_Å": [[12.5, 0.0], [0.0, 12.5]], "repeats_of_its_smallest_cell": 8, "work_function_eV": 4.79, "highest_atoms_Å": "Si 10.94 6.82 -2.17; Si 4.69 6.82 -2.17; Si 7.82 3.70 -2.17; Si 10.94 0.57 -2.17; Si 1.57 3.70 -2.17; Si 4.69 0.57 -2.17; Si 7.82 9.95 -2.17; Si 1.57 9.95 -2.17; Co 8.74 7.79 -2.16; Co 2.49 7.79 -2.16; Co 5.61 4.66 -2.16; Co 8.73 1.54 -2.16; Co 11.86 4.66 -2.16; Co 2.49 1.54 -2.16; Co 5.61 10.91 -2.16; Co 11.86 10.91 -2.16; Co 7.86 5.62 -0.86; Co 1.61 5.62 -0.86; Co 4.73 2.49 -0.86; Co 7.86 11.87 -0.86; Co 10.98 2.49 -0.86; Co 1.61 11.87 -0.86; Co 4.73 8.74 -0.86; Co 10.98 8.74 -0.86; Si 9.98 4.67 -0.64; Si 3.73 4.67 -0.64; Si 6.86 1.55 -0.64; Si 9.98 10.92 -0.64; Si 0.61 1.55 -0.64; Si 3.73 10.92 -0.64; Si 6.86 7.80 -0.64; Si 0.61 7.80 -0.64; Si 9.47 7.20 0.00; Si 3.22 7.20 0.00; Si 6.35 4.07 0.00; Si 9.47 0.95 0.00; Si 0.10 4.07 0.00; Si 3.22 0.95 0.00; Si 6.35 10.32 0.00; Si 0.10 10.32 0.00; Co 11.59 6.20 -0.07; Co 5.34 6.20 -0.06; Co 8.46 3.08 -0.06; Co 11.59 12.45 -0.06; Co 2.21 3.08 -0.06; Co 5.34 12.45 -0.06; Co 8.46 9.32 -0.06; Co 2.21 9.32 -0.06"}, "layers": [{"copies": 1, "per_nm²": 0.6, "each_further_copy_eV": {"rev-vdW-DF2": -2.04, "r²SCAN+rVV10": -2.31, "optB88-vdW": -2.12, "RPBE": -0.2, "range": "2.11 eV, 127% of their mean size (0.27 eV without RPBE)", "signs": "agree"}, "in_rev-vdW-DF2": {"copies_by_their_bonds": {"N to 1 Co (×2)": 1}, "bonds_to_the_slab_Å": {"N–Co": "2.15 to 2.17"}, "mean_bader_charge_e": 0.13, "work_function_eV": 3.61, "largest_move_of_a_slab_atom_Å": 0.21, "structure_Å": "C 12.97 0.47 2.66; N 11.56 0.34 2.22; C 10.97 -0.81 2.97; C 10.89 1.63 2.59; C 9.36 1.57 2.76; N 8.60 2.77 2.27; C 7.23 2.62 2.81; C 9.18 4.02 2.83"}}, {"copies": 2, "per_nm²": 1.3, "each_further_copy_eV": {"rev-vdW-DF2": -1.3, "r²SCAN+rVV10": -1.54, "optB88-vdW": -1.41, "RPBE": 0.78, "range": "2.32 eV, 184% of their mean size (0.24 eV without RPBE)", "signs": "differ, but only by RPBE's"}, "mean_of_all_copies_eV": {"rev-vdW-DF2": -1.67, "r²SCAN+rVV10": -1.92, "optB88-vdW": -1.77, "RPBE": 0.29}, "in_rev-vdW-DF2": {"copies_by_their_bonds": {"N to 1 Co (×2)": 1, "N to 1 Si": 1}, "bonds_to_the_slab_Å": {"N–Co": "2.14 to 2.21", "N–Si": "2.21"}, "to_the_nearest_other_copy_Å": "3.63", "mean_bader_charge_e": 0.03, "work_function_eV": 2.79, "largest_move_of_a_slab_atom_Å": 0.21, "structure_Å": "C 12.77 -0.07 2.73; N 11.38 0.05 2.22; C 10.60 -1.06 2.82; C 10.85 1.40 2.64; C 9.32 1.50 2.77; N 8.69 2.78 2.29; C 7.32 2.76 2.85; C 9.40 3.95 2.83; C 3.52 2.37 2.89; N 2.60 3.43 2.42; C 1.36 3.36 3.22; C 3.28 4.72 2.68; C 2.34 5.92 2.67; N 2.99 7.18 2.24; C 2.11 8.31 2.58; C 4.33 7.41 2.83"}}, {"copies": 3, "per_nm²": 1.9, "each_further_copy_eV": {"rev-vdW-DF2": -1.07, "r²SCAN+rVV10": -1.09, "optB88-vdW": -1.39, "RPBE": 0.01, "range": "1.40 eV, 157% of their mean size (0.32 eV without RPBE)", "signs": "too near zero to tell"}, "mean_of_all_copies_eV": {"rev-vdW-DF2": -1.47, "r²SCAN+rVV10": -1.65, "optB88-vdW": -1.64, "RPBE": 0.19}, "in_rev-vdW-DF2": {"copies_by_their_bonds": {"N to 1 Co": 3}, "bonds_to_the_slab_Å": {"N–Co": "2.16 to 2.18"}, "to_the_nearest_other_copy_Å": "3.28 to 3.40", "mean_bader_charge_e": 0.02, "work_function_eV": 3.16, "largest_move_of_a_slab_atom_Å": 0.22, "structure_Å": "C 11.18 13.98 2.68; N 11.56 12.60 2.28; C 12.92 12.37 2.82; C 10.56 11.69 2.93; C 11.04 10.25 3.10; N 9.95 9.29 3.21; C 10.51 7.95 3.36; C 9.04 9.58 4.30; C 5.21 7.62 2.75; N 5.66 6.30 2.27; C 7.11 6.22 2.61; C 5.01 5.22 3.07; C 3.50 5.06 2.92; N 2.99 4.21 4.00; C 2.75 4.97 5.22; C 1.78 3.51 3.60; C 5.56 14.14 2.59; N 5.43 12.69 2.31; C 6.65 12.06 2.87; C 4.23 12.25 3.08; C 3.96 10.75 3.16; N 2.82 10.51 4.05; C 2.16 9.24 3.78; C 3.17 10.60 5.46"}}, {"copies": 4, "per_nm²": 2.6, "each_further_copy_eV": {"rev-vdW-DF2": -1.39, "r²SCAN+rVV10": -1.56, "optB88-vdW": -1.65, "RPBE": 0.37, "range": "2.02 eV, 163% of their mean size (0.26 eV without RPBE)", "signs": "differ, but only by RPBE's"}, "mean_of_all_copies_eV": {"rev-vdW-DF2": -1.45, "r²SCAN+rVV10": -1.62, "optB88-vdW": -1.64, "RPBE": 0.24}, "in_rev-vdW-DF2": {"copies_by_their_bonds": {"N to 1 Co": 4}, "bonds_to_the_slab_Å": {"N–Co": "2.14 to 2.19"}, "to_the_nearest_other_copy_Å": "3.20 to 3.41", "mean_bader_charge_e": 0.01, "work_function_eV": 2.88, "largest_move_of_a_slab_atom_Å": 0.22, "structure_Å": "C 11.50 13.89 2.68; N 11.69 12.49 2.25; C 13.01 12.06 2.76; C 10.60 11.62 2.78; C 10.54 11.44 4.31; N 9.22 10.98 4.72; C 8.90 9.65 4.21; C 9.08 11.02 6.17; C 11.87 7.94 2.56; N 11.74 6.49 2.30; C 12.98 5.88 2.82; C 10.57 6.05 3.10; C 10.26 4.56 3.12; N 9.20 4.30 4.10; C 8.39 3.13 3.79; C 9.71 4.21 5.46; C 4.90 7.54 2.85; N 5.58 6.34 2.32; C 7.02 6.53 2.59; C 5.19 5.14 3.11; C 3.70 4.81 3.20; N 3.51 3.66 4.10; C 3.56 4.03 5.50; C 2.31 2.89 3.81; C 5.26 13.89 2.68; N 5.45 12.49 2.25; C 6.77 12.06 2.77; C 4.37 11.62 2.81; C 4.32 11.50 4.34; N 2.97 11.13 4.79; C 2.58 9.80 4.35; C 2.86 11.24 6.24"}}], "denser_layers": "With 5 copies PET-MAD's relaxations left no such layer: a copy rose out of contact with the slab (25 starts); two copies came within bonding distance (7 starts). DFT didn't try that count. So the last row is where the search ended, and a real layer may saturate before or after it.", "unevenness": "In rev-vdW-DF2 these counts lie above patches of a thinner and a denser layer: 3 (0.16 eV a cell). Either the copies gather into islands, or the cell or the search missed a lower arrangement.", "whether_the_methods_agree_on_further_copies": {"margin_eV": 0.05, "on_each_member's_sign": {"agree": 1, "disagree": 2, "too_close_to_tell": 1}, "on_each_pair's_order": {"agree": 3, "disagree": 2, "too_close_to_tell": 1}}, "run_times": ["a search for a fragment's layers with the learned potential PET-MAD (272 atoms): 4,153 s on 16 vCPUs (AMD EPYC).", "anneals by molecular dynamics, and relaxations with a learned potential, and not DFT, 4 runs (152 to 224 atoms): 82 to 102 s each on one shared H100.", "relaxations with a learned potential, and not DFT, 4 runs (152 to 224 atoms): 1 to 4 s each on one shared H100.", "rev-vdW-DF2 relaxation of a slab in our DFT code, 16 runs (128 to 224 atoms): 64 to 876 s each on 16 vCPUs (AMD EPYC).", "rev-vdW-DF2 single point on a slab in our DFT code, with a search for lower electronic states, 6 runs (128 to 224 atoms): 39 to 3,295 s each on 16 vCPUs (AMD EPYC).", "r²SCAN+rVV10 single point on a slab in our DFT code, with a search for lower electronic states, 5 runs (128 to 224 atoms): 226 to 449 s each on 16 vCPUs (AMD EPYC).", "optB88-vdW single point on a slab in our DFT code, with a search for lower electronic states, 5 runs (128 to 224 atoms): 61 to 87 s each on 16 vCPUs (AMD EPYC).", "RPBE single point on a slab in our DFT code, with a search for lower electronic states, 5 runs (128 to 224 atoms): 42 to 90 s each on 16 vCPUs (AMD EPYC)."]}